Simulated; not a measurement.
{"formula": "SrAg2TeSe4", "space_group": "Imma", "property": "relaxed structure and formation energy", "method": {"name": "r²SCAN+rVV10", "program": "dft"}, "notes": ["The values with spin–orbit coupling rest on a further run, with no atom moved. All the others leave it out.", "The hull is built from a list of measured and predicted phases of these elements, in the same method. Most of those were relaxed by a learned potential and then loosely by DFT, which in a few left the potential's cell as it was.", "In our tests the cohesive energies of 22 transition metals missed by 0.4 eV per atom on average, and a compound carries its elements' errors in proportion.", "The states at the Fermi level are averaged over about 0.1 eV.", "A label such as Ag1 counts that element's sites, in the structure's order.", "Our list of phases has no other structure of this formula, so none was compared.", "r²SCAN+rVV10 puts Cu's and Ag's filled d levels too high, so such a compound's gap is typically 0.6 to 1.1 eV too narrow, and can close."], "structure": {"cell": {"a": 8.051, "b": 8.218, "c": 11.893}, "sites": [["Ag", "4a", 0, 0, 0], ["Ag", "4c", 0.25, 0.25, 0.25], ["Sr", "4b", 0, 0, 0.5], ["Te", "4d", 0.25, 0.25, 0.75], ["Se", "8h", 0, 0.011, 0.2437], ["Se", "8i", 0.2277, 0.25, 0.9871]], "relaxed_in": "r²SCAN+rVV10", "before_relaxation": {"source": "a calculated one from the Alexandria database", "space_group": "C2/c", "cell": {"a": 11.617, "b": 11.349, "c": 8.575, "beta": 131.52}, "sites": [["Ag", "4a", 0, 0, 0], ["Ag", "4c", 0.25, 0.25, 0], ["Sr", "4d", 0.25, 0.25, 0.5], ["Te", "4b", 0, 0.5, 0], ["Se", "8f", 0.0251, 0.2467, 0.0167], ["Se", "8f", 0.243, 0.4805, 0.938]]}}, "values": {"formation_energy_eV_per_atom": -0.557, "energy_above_hull_meV_per_atom": 110, "cohesive_energy_eV_per_atom": 3.26, "band_gap_eV": 0.0, "states_at_fermi_level_per_eV_per_atom": 0.21, "unenhanced_sommerfeld_coefficient_mJ_per_K2_per_mol_of_atoms": 0.48, "density_g_per_cm3": 6.3, "volume_Å3_per_atom": 24.59, "magnetic_order": "none", "formation_energy_with_spin_orbit_eV_per_atom": -0.553, "band_gap_with_spin_orbit_eV": 0.0, "states_at_fermi_level_with_spin_orbit_per_eV_per_atom": 0.21, "dimensions_of_bonding": 3, "is_polar": false, "nearest_neighbours_Å": {"Ag–Se": 2.76, "Te–Se": 2.83, "Sr–Se": 3.01}, "neighbours": {"Ag1": "6 Se (4 at 2.76 and 2 at 2.90 Å) [AgSe₆ octahedron, angles 83 to 97°]", "Ag2": "6 Se (4 at 2.81 and 2 at 3.13 Å) [AgSe₆ octahedron, uneven bonds, angles 86 to 94°]", "Sr": "6 Se (4 at 3.01 and 2 at 3.05 Å) [SrSe₆ octahedron, angles 86 to 94°]", "Te": "6 Se (2 at 2.83 and 4 at 2.94 Å) [TeSe₆ octahedron, angles 86 to 94°]", "Se1": "3 Ag (2 at 2.81 and 1 at 2.90 Å), 2 Te at 2.94 Å and 1 Sr at 3.05 Å", "Se2": "3 Ag (2 at 2.76 and 1 at 3.13 Å), 1 Te at 2.83 Å and 2 Sr at 3.01 Å"}, "lowest_mixture_of_other_formulas": [{"formula": "SrTeSe3", "space_group": "P2_12_12_1", "share_of_atoms": 0.625, "formation_energy_eV_per_atom": -0.992, "structure_is_by_analogy": true}, {"formula": "Ag2Se", "space_group": "P2_12_12_1", "share_of_atoms": 0.375, "formation_energy_eV_per_atom": -0.125, "structure_is_from": "the Materials Project"}], "energy_above_that_mixture_meV_per_atom": 110}, "notes_on_the_results": {"notes": ["DFT reaches this structure both by itself and after a learned potential has taken the relaxation's first steps. No distortion of lower symmetry was looked for, except any that an order of spins or orbitals brings, so the crystal may be unstable against one.", "The crystal's relaxation began in space group C2/c with 16 atoms in the primitive cell, and ended within 0.03 Å of the higher symmetry of space group Imma.", "Through its 6 Se, Ag1 shares edges with 6 Ag, 2 Sr and 4 Te, and corners with 6 Sr. Through its 6 Se, Ag2 shares edges with 6 Ag, 4 Sr and 2 Te, and corners with 6 Te. Through its 6 Se, Sr shares edges with 6 Ag, 2 Sr and 4 Te, and corners with 6 Ag. Through its 6 Se, Te shares edges with 6 Ag, 4 Sr and 2 Te, and corners with 6 Ag.", "The formation energy is relative to fcc Ag, fcc Sr (ferromagnetic in r²SCAN+rVV10, unlike the real metal; the moments lower that metal by about 8 meV per Sr atom), trigonal Te and trigonal Se.", "No lower state came from starting with parallel spins.", "It has no gap, as the valence and conduction bands overlap, by at least 0.33 eV.", "With spin–orbit coupling it has no gap, as the valence and conduction bands overlap by at least 0.32 eV. Without it there is none, as they overlap by at least 0.33 eV. The two overlaps come from different k-points, so a change in them needn't all be the coupling's."], "on_the_method": {"known_error": "On compounds with a large volume per atom in our tests, it missed measured formation enthalpies by 0.06 eV per atom and volumes by 1.7% on average. Its competing phases and elements may have used any of our builds. Put on one zero, their energies agreed within 0.13 meV per atom in nine of ten, but about one magnetic run in fifty ended in another state."}}, "run_times": {"relaxation_and_ground_state": ["The learned potential PET-MAD, first guess at the structure, which DFT may not use (16 atoms): 10 s on 4 vCPUs (AMD EPYC).", "r²SCAN+rVV10 single point, 6 runs (16 atoms): from 11 s (108 k-points, light settings) to 26 s (108 k-points, spin-polarised, light settings) on 16 vCPUs (Intel Xeon), summing to 1.7 min.", "r²SCAN+rVV10 relaxation, 3 runs (16 atoms): from 7 s (48 k-points, 2 steps) to 19 s (5×5×5 k-mesh, 8 steps) on 16 vCPUs (AMD EPYC), summing to 38 s.", "r²SCAN+rVV10 single point with band energies, 3 runs (16 atoms, 5×5×5 k-mesh): from 14 s (bands at 95 k-points) to 94 s (bands at 325 k-points) on 16 vCPUs, summing to 2.2 min.", "r²SCAN+rVV10 single point with density of states (16 atoms, 48 k-points, 384-point k-mesh for the density of states): 25 s on 16 vCPUs (Intel Xeon).", "r²SCAN+rVV10+SOC single point with density of states (16 atoms, 48 k-points, 384-point k-mesh for the density of states): 2.2 min on 16 vCPUs (Intel Xeon).", "r²SCAN+rVV10+SOC single point with band energies (16 atoms, 48 k-points, bands at 11 k-points): 25 s on 16 vCPUs (Intel Xeon).", "Together these used 2.0 vCPU-hours."]}}